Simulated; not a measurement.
{"formula": "PdCuAs6", "space_group": "C2/m", "property": "Bader charges", "method": {"name": "r²SCAN, with Bader's analysis of the density", "program": "our DFT code", "known_error": "In our tests on over 100 crystals, our DFT code's and VASP's mean charges of an element differed by 0.01 e in the median, and by about 0.3 e at most, in perchlorates, where our DFT code's match a calculation with all the electrons."}, "notes": ["Sites are numbered by element in the order of the structure's list, and are given only where an element's atoms differ by 0.05 e or more.", "A Bader charge is not an oxidation state: in a salt it's usually smaller, and in an alloy it also counts how the atoms share the space.", "Our own script averages the atoms' charges, and gives any maximum of the density on a bond between two like atoms of a non-metal or metalloid to those atoms.", "Electrons between the atoms, as in an electride, count as an atom's unless the density has a maximum there."], "structure": {"cell": {"a": 12.197, "b": 8.648, "c": 8.622, "beta": 134.88}, "sites": [["Pd", "4e", 0.25, 0.25, 0], ["Cu", "4f", 0.25, 0.25, 0.5], ["As", "4i", 0.1411, 0, 0.7831], ["As", "4i", 0.1449, 0, 0.4983], ["As", "8j", 0.0021, 0.3558, 0.1453], ["As", "8j", 0.1446, 0.3564, 0.6432]], "relaxed_in": "r²SCAN", "starting_structure": "a calculated one from the Alexandria database"}, "values": {"mean_charges_e": {"Pd": -0.1, "Cu": 0.28, "As": -0.03}, "charges_of_unlike_sites_e": {"As1": 0.04, "As2": -0.11, "As3": -0.03, "As4": -0.03}, "mean_basin_volumes_Å3": {"Pd": 18.1, "Cu": 13.0, "As": 21.3}}, "ground_state": {"method": "r²SCAN", "program": "our DFT code", "energy_above_hull_meV_per_atom": 49, "magnetic_order": "none"}, "run_times": {"this_property": ["Our DFT code, r²SCAN single point with Bader charges (16 atoms, 256 k-points): 28 s on 16 vCPUs (Intel Xeon)."]}}